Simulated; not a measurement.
{"formula": "Ba2YInTe5", "space_group": "Cmc2_1", "property": "relaxed structure and ground state", "method": {"name": "vdW-DF-cx", "program": "VASP 6.6.1", "in_general": "The crystal is relaxed with density functional theory in VASP, a plane-wave PAW code, using vdW-DF-cx, a nonlocal van der Waals functional, with spin. DFT starts from a learned potential's guess (PET-MAD or PET-OMat) where that lies near the starting structure, and from the starting structure too where the guess goes far. A few collinear magnetic orders are tried wherever a moment survives, and the relaxation keeps the starting symmetry unless such an order lowers it. All this is at 0 K, for perfectly ordered crystals, without zero-point energy, spin–orbit coupling or a Hubbard U. VASP gives the energies, forces and stresses, and our own optimiser moves the atoms and the cell, with the stress corrected for the finite cutoff.", "caveats": ["Spin–orbit coupling, which is left out, may narrow or close this gap. In our tests on 257 tellurides, pooled over methods from PBE and r²SCAN to hybrids and G₀W₀, it took 0.2 eV off the gap in the median, and up to 0.6."]}, "structure": {"cell": {"a": 4.522, "b": 19.973, "c": 14.01}, "sites": [["Ba", "4a", 0, 0.1201, 0], ["Ba", "4a", 0, 0.1301, 0.3666], ["Y", "4a", 0, 0.2071, 0.6662], ["In", "4a", 0, 0.4458, 0.2494], ["Te", "4a", 0, 0.0472, 0.6283], ["Te", "4a", 0, 0.2935, 0.0216], ["Te", "4a", 0, 0.3092, 0.3211], ["Te", "4a", 0, 0.3565, 0.6816], ["Te", "4a", 0, 0.4948, 0.9262]], "relaxed_in": "vdW-DF-cx", "starting_structure": "a measured one from the Crystallography Open Database", "before_relaxation": {"space_group": "Cmc2_1", "cell": {"a": 4.514, "b": 20.087, "c": 14.093}, "sites": [["Ba", "4a", 0, 0.119, 0], ["Ba", "4a", 0, 0.1306, 0.3666], ["Y", "4a", 0, 0.2092, 0.6642], ["In", "4a", 0, 0.4444, 0.2483], ["Te", "4a", 0, 0.0492, 0.6314], ["Te", "4a", 0, 0.292, 0.0205], ["Te", "4a", 0, 0.31, 0.3173], ["Te", "4a", 0, 0.3569, 0.6813], ["Te", "4a", 0, 0.4957, 0.9205]]}}, "values": {"volume_Å3_per_atom": 35.15, "density_g_per_cm3": 5.86, "formation_energy_eV_per_atom": -1.34, "band_gap_eV": 0.6, "least_direct_gap_eV": 0.6, "magnetic_order": "none"}, "measured": ["Measured at 153 K: a = 4.514 Å, b = 20.087 Å and c = 14.093 Å (Yin et al., Inorganic Chemistry, 2012; COD 4330894). The relaxed volume is 1.0% smaller. In the measured cell, the relaxed fractional coordinates put every atom within 0.08 Å of its measured place."], "notes_on_the_results": {"notes": ["Relaxed Ba₂YInTe₅: space group Cmc2_1, 18 atoms in the primitive cell, 35.15 Å³ per atom, 5.86 g/cm³", "Neighbours: Ba1 and Ba2 have 8 Te at 3.44 to 4.02 Å. Y has 6 Te at 2.99 to 3.24 Å [YTe₆ octahedron, angles 83 to 96°]. In has 4 Te (1 at 2.75, 2 at 2.83 and 1 at 2.91 Å) [InTe₄, with angles of 95, 105, 106 and 121°]. Te1 has 2 In at 2.83 Å (106° apart), 1 Y at 3.24 Å and 2 Ba at 3.80 and 4.02 Å. Te2 has 2 Y at 3.04 Å (96° apart) and 3 Ba (1 at 3.48 and 2 at 3.49 Å). Te3 has 1 In at 2.91 Å, 2 Y at 3.15 Å and 3 Ba (1 at 3.63 and 2 at 3.66 Å). Te4 has 1 Y at 2.99 Å and 4 Ba (2 at 3.44 and 2 at 3.45 Å). Te5 has 1 In at 2.75 Å and 4 Ba (2 at 3.47 and 2 at 3.53 Å). The shortest Y–In distance is 3.97 Å.", "Formation energy: −1.340 eV per atom, from bcc Ba (space group Im-3m), hcp Y (space group P6_3/mmc), tetragonal In (space group I4/mmm) and trigonal Te (space group P3_121).", "Magnetism: no moments survive from a start with parallel spins.", "Band gap (vdW-DF-cx): 0.60 eV, direct, at Γ. Spin–orbit coupling, which is left out, may narrow or close this gap. In our tests on 257 tellurides, pooled over methods from PBE and r²SCAN to hybrids and G₀W₀, it took 0.2 eV off the gap in the median, and up to 0.6."]}, "run_times": {"this_calculation": ["VASP, vdW-DF-cx single point, 2 runs (18 atoms): 8.5 min (80 k-points) and 20 min (10 k-points, spin-polarised, light settings) on 32 vCPUs (AMD EPYC).", "The learned potential PET-OMat, finite-difference Hessian to precondition DFT's relaxation, 2 runs (18 atoms): 9 to 14 s each on 4 vCPUs (AMD EPYC).", "VASP, vdW-DF-cx relaxation, 2 runs (18 atoms): 35 min (20 k-points, 16 steps) and 57 min (40 k-points, 14 steps) on 32 vCPUs.", "VASP, vdW-DF-cx single point with band energies (18 atoms, 40 k-points, bands at 82 k-points): 12 min on 32 vCPUs (AMD EPYC).", "Together these used 71 vCPU-hours."]}}